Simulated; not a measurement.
{"subject": "A step of wet etching: the Ge–O bond of GeF₃–OSiH₃, attacked in water by OH⁻, with 3 further water molecules", "context": "The cluster is a free molecule that stands for one site of SiGe's oxide, with no lattice to hold it. The etchant is met in TMAH, KOH and ammonia baths. Clusters and etchants are crossed systematically, so this needn't be a workable etch, and one step's rate isn't a film's etch rate.", "cluster_smiles": "[F][Ge:1]([F])([F])[O:2][SiH3]", "etchant_smiles": "[OH-:3]", "numbered_atoms": "1 is the centre, 2 leaves it, and 3 or an atom like it attacks. Protons on N, O, S and halogens are free to move, so the names are of the starting forms.", "total_charge": -1, "method": {"search": "A learned potential (OrbMol-v2), with a correction for the solvent that we fitted to DFT, searched at random for the complexes, intermediates and saddles, with protons passing directly or by way of the other molecules. It kept only paths on which the named etchant breaks the named bond, though a water may bind the centre too, and which leave the cluster's other bonds whole. So an attack by another of the molecules, on another bond or on a capping group may be faster. Most of that search ran on a quicker network that we taught to copy the potential, which then refined the lowest. All structures are closed shells, so no path by way of radicals, or of the solid's own electrons and holes, was searched.", "structures_and_vibrations": "B3LYP-D4 in PySCF, in a C-PCM continuum of water with SMD's radii (but at least 2 Å for metals), then converged the lowest candidates, followed each saddle downhill to both its ends by relaxations in short steps, and gave the vibrations, by differences of its forces. Its basis is def2-SVP on H to F, and def2-TZVP on heavier atoms without the main groups' f functions, with diffuse functions on N, chalcogens and halogens. Every structure, vibration and energy here is from DFT or beyond. ", "energies": "Final energies are single points by PySCF, in the def2-TZVPD basis with density fitting, in SMD's continuum of water at 25 °C, with SMD18's radii for Br and I and at least 2 Å for each metal. Elements past Kr have def2's scalar-relativistic core potentials, and there is no other relativity, no spin–orbit coupling and no counterpoise correction. The second continuum is C-PCM, with 1.2 times the van der Waals radii (1.32 Å for H, and at least 2.4 Å for metals) and no surface tensions. The values in a vacuum are on the same structures. There most ions with two or more negative charges don't bind their last electrons, which only the basis holds in. CCSD(T) is a composite estimate of its basis limit in a vacuum, with ωB97M-V's solvation energy added: Hartree–Fock in quadruple zeta, MP2's correlation extrapolated from triple and quadruple zeta (both by PySCF), and Psi4's DLPNO-CCSD(T) less its local MP2 in triple zeta, with its normal cut-offs, but for a tight one on pairs and looser ones on triples. The bases are jun-cc-pV(n+d)Z for H, B to F and Al to Cl, cc-pwCVnZ for the d block, and aug-cc-pwCVnZ less its highest diffuse shell for the heavier p block, with core potentials from Cu on. The d block's outer cores and the heavier p block's d shells are correlated, and other cores are frozen. On 14 small reactions of ours, the local approximation was 0.014 eV (0.6% of their mean size) from canonical CCSD(T) on average, and at most 0.04 eV (3%), and bound every complex a little too weakly.", "charges_and_bond_orders": "Charges, Wiberg's bond orders (both in intrinsic atomic orbitals) and frontier levels are ωB97M-V's in SMD. Atoms are numbered by their lines in that point's own structure, and angles are in degrees.", "free_energies": "A free energy adds to each method's energy the zero-point and thermal terms of a rigid rotor and harmonic oscillator, with Grimme's free-rotor entropy for soft modes, at 1 mol/L. Each state is the lowest arrangement that was found for it, with no symmetry number or entropy of conformers, so values are for one bond. Changes of conformer and of hydrogen bonds, the moves of protons away from an intermediate's centre or within the reactants' and products' complexes, and a metal's uptake of water are all taken to be fast.", "barriers_and_rates": "The barrier is the largest rise in free energy along the path, from the separate reactants, their complex, or any intermediate that is reached before that rise's top. B3LYP-D4, with estimated thermal terms, judges which minima off the path are so reached. But where such a minimum seemed deep enough to raise the barrier, and its way in lay within about 30 kJ/mol of that top, ωB97M-V at 25 °C settles it for all methods. Every method's barrier is along the path that is lowest by ωB97M-V, which needn't be its own lowest. Rates are Eyring's, with no tunnelling or recrossing. The continuum is that of pure water at 25 °C at every temperature, which is a rough stand-in for a hot or concentrated bath, and its own entropy is counted in the energy. Bringing molecules together costs a gas's entropy here, so a barrier from the separate reactants probably grows too fast with temperature, by roughly 15 kJ/mol in 100 K, and these rates give no reliable activation energy."}, "known_errors": "These calculations missed their check against measurements, in every method. On 31 measured rates of molecules in water, ωB97M-V's barriers are 13 kJ/mol (17%) off on average, which is over a hundredfold in rate. It orders 49 of 53 clearly different pairs of molecules' rates rightly, but its differences are about as far off as the measured ones are large. Against 19 etch rates of Si, Ge and their compounds, each taken as one site's barrier, it's 27 kJ/mol (30%) off, and orders only 16 of 21 clear pairs rightly, so it doesn't predict selectivities. Its 22 activation energies are 30 kJ/mol (51%) too low on average. No molecule tested an oxidation, fluoride's attack on Si, or any bond of Si or Ge but Si–O, and nothing tested HfO₂, ZrO₂, a low-k film or any III–V compound but AlN. Water's own path also runs in such a bath, so a barrier above water's doesn't mean that this etchant slows the step. In our own tests, three new searches in place of the one, with an earlier and less thorough way of following them up, moved 102 barriers by 4 kJ/mol (6%) on average, 13 of them by over 10, and by at most 26. Converging and vibrating the structures again in a triple-zeta basis on every atom moved 21 smaller cases' barriers by 1.2 kJ/mol (1.4%) on average, and by at most 4. The forces leave out the grid's response. Adding it, on a finer grid, moved 34 structures' free energies by 0.3 kJ/mol on average (0.4% of a typical barrier), and by at most 3.", "separate_reactants": {"about": "The zero of every level is the cluster alone at 1 mol/L, and the etchant together with its waters at 1 mol/L, each in the continuum.", "cluster": {"centre": "Ge2", "centre's_charge": 2.02, "centre's_neighbours": [{"atoms": "Ge2–O5", "group": "O(Si), which leaves", "length_ang": 1.712, "bond_order": 0.84, "charge": -0.96, "hydrogen_bonds_accepted": 0}, {"atoms": "Ge2–F1", "group": "F", "length_ang": 1.731, "bond_order": 0.68, "charge": -0.54, "hydrogen_bonds_accepted": 0, "angle_from_the_leaving_atom": 114}, {"atoms": "Ge2–F3", "group": "F", "length_ang": 1.728, "bond_order": 0.68, "charge": -0.54, "hydrogen_bonds_accepted": 0, "angle_from_the_leaving_atom": 111}, {"atoms": "Ge2–F4", "group": "F", "length_ang": 1.729, "bond_order": 0.68, "charge": -0.54, "hydrogen_bonds_accepted": 0, "angle_from_the_leaving_atom": 112}], "highest_filled_eV": -11.605, "lowest_empty_eV": 0.129, "imaginary_modes_counted_as_real_per_cm": ["8i"]}, "etchant_with_its_waters": {"molecules": "OH⁻ + 3 H₂O", "highest_filled_eV": -9.85}}, "mechanism": "associative: the centre takes a new group, and the bond breaks afterwards", "lowest_path_found": [{"point": "the reactants' complex", "molecules": "GeSiH₃OF₃ + OH⁻ + 3 H₂O", "free_energy_at_25_C_kJ_per_mol": {"ωB97M-V": 38.5, "PBE0-D3(BJ)": 40.5, "r²SCAN-D4": 35.6, "LC-ωPBE-D3(BJ)": 42.0, "ωB97M-V in C-PCM": 45.5}, "energy_without_thermal_terms_by_ωB97M-V_kJ_per_mol": -23.2, "centre": "Ge2", "centre's_charge": 2.0, "centre's_neighbours": [{"atoms": "Ge2–O5", "group": "O(Si), which leaves", "length_ang": 1.711, "bond_order": 0.84, "charge": -0.95, "hydrogen_bonds_accepted": 0}, {"atoms": "Ge2–F1", "group": "F", "length_ang": 1.731, "bond_order": 0.68, "charge": -0.54, "hydrogen_bonds_accepted": 0, "angle_from_the_leaving_atom": 113}, {"atoms": "Ge2–F3", "group": "F", "length_ang": 1.724, "bond_order": 0.69, "charge": -0.53, "hydrogen_bonds_accepted": 0, "angle_from_the_leaving_atom": 111}, {"atoms": "Ge2–F4", "group": "F", "length_ang": 1.733, "bond_order": 0.67, "charge": -0.53, "hydrogen_bonds_accepted": 0, "angle_from_the_leaving_atom": 114}]}, {"point": "held point 1", "what": "No lower saddle was found for this part, in which Ge2–O9 forms and H17 moves from O9 to O8. In its place this is the structure relaxed with Ge2–O9 held apart, from which DFT falls to the bonded side when it's let go.", "force_left_on_that_bond_eV_per_ang": 0.14, "free_energy_at_25_C_kJ_per_mol": {"ωB97M-V": 34.7, "PBE0-D3(BJ)": 37.9, "r²SCAN-D4": 31.8, "LC-ωPBE-D3(BJ)": 38.5, "ωB97M-V in C-PCM": 35.7}, "energy_without_thermal_terms_by_ωB97M-V_kJ_per_mol": -25.1, "note": "By ωB97M-V, with the thermal terms, it lies under a neighbouring minimum, and so is no barrier from that side.", "centre": "Ge2", "centre's_charge": 2.0, "centre's_neighbours": [{"atoms": "Ge2–O5", "group": "O(Si), which leaves", "length_ang": 1.714, "bond_order": 0.84, "charge": -0.95, "hydrogen_bonds_accepted": 0}, {"atoms": "Ge2–F1", "group": "F", "length_ang": 1.726, "bond_order": 0.68, "charge": -0.54, "hydrogen_bonds_accepted": 0, "angle_from_the_leaving_atom": 114}, {"atoms": "Ge2–F3", "group": "F", "length_ang": 1.73, "bond_order": 0.68, "charge": -0.54, "hydrogen_bonds_accepted": 0, "angle_from_the_leaving_atom": 115}, {"atoms": "Ge2–F4", "group": "F", "length_ang": 1.731, "bond_order": 0.68, "charge": -0.54, "hydrogen_bonds_accepted": 0, "angle_from_the_leaving_atom": 110}, {"atoms": "Ge2–O9", "group": "OH₂", "length_ang": 3.455, "bond_order": 0, "charge": -0.86, "hydrogen_bonds_accepted": 0, "angle_from_the_leaving_atom": 72}]}, {"point": "intermediate 1", "what": "an adduct", "molecules": "GeSiH₄O₂F₃⁻ + 3 H₂O", "free_energy_at_25_C_kJ_per_mol": {"ωB97M-V": -120.9, "PBE0-D3(BJ)": -110.8, "r²SCAN-D4": -121.9, "LC-ωPBE-D3(BJ)": -111.6, "ωB97M-V in C-PCM": -130.8}, "energy_without_thermal_terms_by_ωB97M-V_kJ_per_mol": -201.2, "centre": "Ge2", "centre's_charge": 1.84, "centre's_neighbours": [{"atoms": "Ge2–O5", "group": "O(Si), which leaves", "length_ang": 1.8, "bond_order": 0.67, "charge": -0.97, "hydrogen_bonds_accepted": 1}, {"atoms": "Ge2–F1", "group": "F", "length_ang": 1.853, "bond_order": 0.49, "charge": -0.61, "hydrogen_bonds_accepted": 1, "angle_from_the_leaving_atom": 90}, {"atoms": "Ge2–F3", "group": "F", "length_ang": 1.84, "bond_order": 0.5, "charge": -0.63, "hydrogen_bonds_accepted": 0, "angle_from_the_leaving_atom": 91}, {"atoms": "Ge2–F4", "group": "F", "length_ang": 1.785, "bond_order": 0.59, "charge": -0.59, "hydrogen_bonds_accepted": 0, "angle_from_the_leaving_atom": 118}, {"atoms": "Ge2–O7", "group": "OH", "length_ang": 1.771, "bond_order": 0.8, "charge": -0.89, "hydrogen_bonds_accepted": 0, "angle_from_the_leaving_atom": 122}]}, {"point": "saddle 1", "what": "Between the two ends of its descents, Ge2–O7 forms.", "unstable_mode_per_cm": "89i", "that_mode_mostly_changes": ["Ge2–O7"], "free_energy_at_25_C_kJ_per_mol": {"ωB97M-V": -109.3, "PBE0-D3(BJ)": -93.5, "r²SCAN-D4": -107.8, "LC-ωPBE-D3(BJ)": -98.0, "ωB97M-V in C-PCM": -118.3}, "energy_without_thermal_terms_by_ωB97M-V_kJ_per_mol": -186.5, "centre": "Ge2", "centre's_charge": 1.83, "centre's_neighbours": [{"atoms": "Ge2–O5", "group": "O(Si), which leaves", "length_ang": 1.789, "bond_order": 0.7, "charge": -0.98, "hydrogen_bonds_accepted": 0}, {"atoms": "Ge2–F1", "group": "F", "length_ang": 1.784, "bond_order": 0.58, "charge": -0.6, "hydrogen_bonds_accepted": 0, "angle_from_the_leaving_atom": 106}, {"atoms": "Ge2–F3", "group": "F", "length_ang": 1.848, "bond_order": 0.49, "charge": -0.63, "hydrogen_bonds_accepted": 0, "angle_from_the_leaving_atom": 91}, {"atoms": "Ge2–F4", "group": "F", "length_ang": 1.847, "bond_order": 0.49, "charge": -0.6, "hydrogen_bonds_accepted": 1, "angle_from_the_leaving_atom": 88}, {"atoms": "Ge2–O7", "group": "OH₂", "length_ang": 2.98, "bond_order": 0.06, "charge": -0.81, "hydrogen_bonds_accepted": 0, "angle_from_the_leaving_atom": 74}, {"atoms": "Ge2–O8", "group": "OH", "length_ang": 1.796, "bond_order": 0.74, "charge": -0.87, "hydrogen_bonds_accepted": 0, "angle_from_the_leaving_atom": 146}]}, {"point": "intermediate 2", "what": "an adduct", "molecules": "GeSiH₆O₃F₃⁻ + 2 H₂O", "free_energy_at_25_C_kJ_per_mol": {"ωB97M-V": -123.9, "PBE0-D3(BJ)": -108.5, "r²SCAN-D4": -127.3, "LC-ωPBE-D3(BJ)": -113.2, "ωB97M-V in C-PCM": -133.4}, "energy_without_thermal_terms_by_ωB97M-V_kJ_per_mol": -210.7, "centre": "Ge2", "centre's_charge": 1.8, "centre's_neighbours": [{"atoms": "Ge2–O5", "group": "O(Si), which leaves", "length_ang": 1.838, "bond_order": 0.6, "charge": -1.01, "hydrogen_bonds_accepted": 0}, {"atoms": "Ge2–F1", "group": "F", "length_ang": 1.827, "bond_order": 0.52, "charge": -0.64, "hydrogen_bonds_accepted": 0, "angle_from_the_leaving_atom": 94}, {"atoms": "Ge2–F3", "group": "F", "length_ang": 1.841, "bond_order": 0.51, "charge": -0.64, "hydrogen_bonds_accepted": 0, "angle_from_the_leaving_atom": 175}, {"atoms": "Ge2–F4", "group": "F", "length_ang": 1.845, "bond_order": 0.5, "charge": -0.63, "hydrogen_bonds_accepted": 0, "angle_from_the_leaving_atom": 91}, {"atoms": "Ge2–O8", "group": "OH", "length_ang": 1.847, "bond_order": 0.62, "charge": -0.87, "hydrogen_bonds_accepted": 1, "angle_from_the_leaving_atom": 90}, {"atoms": "Ge2–O10", "group": "OH₂", "length_ang": 2.074, "bond_order": 0.35, "charge": -0.7, "hydrogen_bonds_accepted": 0, "angle_from_the_leaving_atom": 90}]}, {"point": "saddle 2", "what": "Between the two ends of its descents, H16 moves from O9 to O5 and H17 moves from O8 to O9.", "unstable_mode_per_cm": "541i", "that_mode_mostly_changes": ["O5–H16", "O9–H16"], "free_energy_at_25_C_kJ_per_mol": {"ωB97M-V": -91.0, "PBE0-D3(BJ)": -81.7, "r²SCAN-D4": -104.3, "LC-ωPBE-D3(BJ)": -83.1, "ωB97M-V in C-PCM": -100.0}, "energy_without_thermal_terms_by_ωB97M-V_kJ_per_mol": -174.8, "centre": "Ge2", "centre's_charge": 1.78, "centre's_neighbours": [{"atoms": "Ge2–O5", "group": "O(Si), which leaves", "length_ang": 1.984, "bond_order": 0.42, "charge": -0.91, "hydrogen_bonds_accepted": 1}, {"atoms": "Ge2–F1", "group": "F", "length_ang": 1.843, "bond_order": 0.51, "charge": -0.65, "hydrogen_bonds_accepted": 0, "angle_from_the_leaving_atom": 174}, {"atoms": "Ge2–F3", "group": "F", "length_ang": 1.852, "bond_order": 0.49, "charge": -0.63, "hydrogen_bonds_accepted": 0, "angle_from_the_leaving_atom": 86}, {"atoms": "Ge2–F4", "group": "F", "length_ang": 1.847, "bond_order": 0.5, "charge": -0.64, "hydrogen_bonds_accepted": 0, "angle_from_the_leaving_atom": 88}, {"atoms": "Ge2–O7", "group": "OH", "length_ang": 1.867, "bond_order": 0.59, "charge": -0.87, "hydrogen_bonds_accepted": 1, "angle_from_the_leaving_atom": 91}, {"atoms": "Ge2–O8", "group": "OH", "length_ang": 1.871, "bond_order": 0.59, "charge": -0.88, "hydrogen_bonds_accepted": 1, "angle_from_the_leaving_atom": 90}], "other_changing_bonds": [{"atoms": "O5–H16", "length_ang": 1.248, "bond_order": 0.38}, {"atoms": "O8–H17", "length_ang": 1.695, "bond_order": 0.13}, {"atoms": "O9–H16", "length_ang": 1.174, "bond_order": 0.45}]}, {"point": "intermediate 3", "what": "an adduct", "molecules": "GeSiH₆O₃F₃⁻ + 2 H₂O", "free_energy_at_25_C_kJ_per_mol": {"ωB97M-V": -106.3, "PBE0-D3(BJ)": -91.2, "r²SCAN-D4": -109.7, "LC-ωPBE-D3(BJ)": -96.1, "ωB97M-V in C-PCM": -114.5}, "energy_without_thermal_terms_by_ωB97M-V_kJ_per_mol": -190.1, "centre": "Ge2", "centre's_charge": 1.79, "centre's_neighbours": [{"atoms": "Ge2–O5", "group": "OH(Si), which leaves", "length_ang": 2.082, "bond_order": 0.33, "charge": -0.84, "hydrogen_bonds_accepted": 0}, {"atoms": "Ge2–F1", "group": "F", "length_ang": 1.832, "bond_order": 0.52, "charge": -0.64, "hydrogen_bonds_accepted": 0, "angle_from_the_leaving_atom": 172}, {"atoms": "Ge2–F3", "group": "F", "length_ang": 1.849, "bond_order": 0.49, "charge": -0.62, "hydrogen_bonds_accepted": 0, "angle_from_the_leaving_atom": 82}, {"atoms": "Ge2–F4", "group": "F", "length_ang": 1.843, "bond_order": 0.51, "charge": -0.64, "hydrogen_bonds_accepted": 0, "angle_from_the_leaving_atom": 85}, {"atoms": "Ge2–O7", "group": "OH", "length_ang": 1.855, "bond_order": 0.61, "charge": -0.87, "hydrogen_bonds_accepted": 1, "angle_from_the_leaving_atom": 90}, {"atoms": "Ge2–O8", "group": "OH", "length_ang": 1.832, "bond_order": 0.66, "charge": -0.92, "hydrogen_bonds_accepted": 0, "angle_from_the_leaving_atom": 90}]}, {"point": "saddle 3", "what": "Between the two ends of its descents, Ge2–O5 breaks.", "unstable_mode_per_cm": "63i", "that_mode_mostly_changes": ["Ge2–O5"], "free_energy_at_25_C_kJ_per_mol": {"ωB97M-V": -98.6, "PBE0-D3(BJ)": -85.9, "r²SCAN-D4": -99.4, "LC-ωPBE-D3(BJ)": -88.7, "ωB97M-V in C-PCM": -111.2}, "energy_without_thermal_terms_by_ωB97M-V_kJ_per_mol": -176.6, "centre": "Ge2", "centre's_charge": 1.83, "centre's_neighbours": [{"atoms": "Ge2–O5", "group": "OH(Si), which leaves", "length_ang": 2.903, "bond_order": 0.06, "charge": -0.92, "hydrogen_bonds_accepted": 0}, {"atoms": "Ge2–F1", "group": "F", "length_ang": 1.79, "bond_order": 0.57, "charge": -0.61, "hydrogen_bonds_accepted": 0, "angle_from_the_leaving_atom": 179}, {"atoms": "Ge2–F3", "group": "F", "length_ang": 1.837, "bond_order": 0.51, "charge": -0.64, "hydrogen_bonds_accepted": 0, "angle_from_the_leaving_atom": 87}, {"atoms": "Ge2–F4", "group": "F", "length_ang": 1.836, "bond_order": 0.51, "charge": -0.64, "hydrogen_bonds_accepted": 0, "angle_from_the_leaving_atom": 86}, {"atoms": "Ge2–O8", "group": "OH", "length_ang": 1.8, "bond_order": 0.73, "charge": -0.86, "hydrogen_bonds_accepted": 0, "angle_from_the_leaving_atom": 74}, {"atoms": "Ge2–O9", "group": "OH", "length_ang": 1.81, "bond_order": 0.7, "charge": -0.84, "hydrogen_bonds_accepted": 1, "angle_from_the_leaving_atom": 75}], "other_imaginary_modes_counted_as_real_per_cm": ["7i"]}, {"point": "the products' complex", "molecules": "GeH₂O₂F₃⁻ + SiH₄O + 2 H₂O", "free_energy_at_25_C_kJ_per_mol": {"ωB97M-V": -113.5, "PBE0-D3(BJ)": -105.7, "r²SCAN-D4": -115.7, "LC-ωPBE-D3(BJ)": -107.1, "ωB97M-V in C-PCM": -124.7}, "energy_without_thermal_terms_by_ωB97M-V_kJ_per_mol": -191.4, "centre": "Ge2", "centre's_charge": 1.85, "centre's_neighbours": [{"atoms": "Ge2–O5", "group": "OH(Si), which leaves", "length_ang": 4.22, "bond_order": 0, "charge": -0.91, "hydrogen_bonds_accepted": 1}, {"atoms": "Ge2–F1", "group": "F", "length_ang": 1.843, "bond_order": 0.5, "charge": -0.65, "hydrogen_bonds_accepted": 0}, {"atoms": "Ge2–F3", "group": "F", "length_ang": 1.788, "bond_order": 0.58, "charge": -0.6, "hydrogen_bonds_accepted": 0}, {"atoms": "Ge2–F4", "group": "F", "length_ang": 1.839, "bond_order": 0.5, "charge": -0.65, "hydrogen_bonds_accepted": 0}, {"atoms": "Ge2–O7", "group": "OH", "length_ang": 1.778, "bond_order": 0.77, "charge": -0.89, "hydrogen_bonds_accepted": 0}, {"atoms": "Ge2–O9", "group": "OH", "length_ang": 1.806, "bond_order": 0.7, "charge": -0.84, "hydrogen_bonds_accepted": 1}]}], "barrier": {"at_25_C_kJ_per_mol": {"ωB97M-V": 38.5, "PBE0-D3(BJ)": 40.5, "r²SCAN-D4": 35.6, "LC-ωPBE-D3(BJ)": 42.0, "ωB97M-V in C-PCM": 45.5}, "range_over_the_methods_kJ_per_mol": 9.9, "that_range_as_percent_of_ωB97M-V's_barrier": 26, "by_ωB97M-V_it_runs": "from the separate reactants to the reactants' complex", "its_parts_by_ωB97M-V_kJ_per_mol": {"energy_in_a_vacuum": -36.3, "the_continuum": 13.1, "zero_point_energy": 7.8, "thermal_enthalpy": 1.6, "minus_T_times_entropy": 52.3}, "the_same_rise_by_the_structures'_B3LYP-D4_kJ_per_mol": 36.5}, "rates": [{"celsius": 25, "barrier_by_ωB97M-V_kJ_per_mol": 38.5, "log10_of_the_rate_per_second_with_1_mol_per_L_of_etchant": {"ωB97M-V": 6.1, "PBE0-D3(BJ)": 5.7, "r²SCAN-D4": 6.6, "LC-ωPBE-D3(BJ)": 5.4, "ωB97M-V in C-PCM": 4.8}}, {"celsius": 80, "barrier_by_ωB97M-V_kJ_per_mol": 48.4, "log10_of_the_rate_per_second_with_1_mol_per_L_of_etchant": {"ωB97M-V": 5.7, "PBE0-D3(BJ)": 5.4, "r²SCAN-D4": 6.1, "LC-ωPBE-D3(BJ)": 5.2, "ωB97M-V in C-PCM": 4.7}}], "net_reaction": {"about": "That bond's reaction with the neutral reagent, between separate molecules in the continuum with no explicit water, each at 1 mol/L but for water, which is pure. Against eight measured equilibria, ωB97M-V's net reactions are 28 kJ/mol (109%) too favourable for the four in which HF replaces a borate's OH, and 6 (47%) off on average for the rest.", "smiles": "O + [F][Ge]([F])([F])[O][SiH3] >> O[SiH3] + [OH][Ge]([F])([F])[F]", "free_energy_at_25_C_kJ_per_mol": {"ωB97M-V": -7.8, "PBE0-D3(BJ)": -8.0, "r²SCAN-D4": -9.6, "LC-ωPBE-D3(BJ)": -5.7, "CCSD(T)": -6.1, "ωB97M-V in C-PCM": -4.5}, "energy_without_thermal_terms_by_ωB97M-V_kJ_per_mol": 5.5}, "starts_in_the_search": 7273, "doubts": ["Some of these results are doubtful; see the notes after them."], "series": ["Ge–OSiH₃, with OH or F on the centre, in which what changes is the number of F groups on the centre", "GeF₃–OSiH₃ with each etchant"], "structures_ang": {"the separate cluster": ["F -0.963 -2.183 -0.340", "Ge 0.368 -1.217 -0.880", "F 1.798 -2.154 -0.629", "F 0.198 -1.059 -2.593", "O 0.482 0.303 -0.101", "Si -0.317 1.358 0.927", "H 0.703 2.332 1.366", "H -1.404 2.023 0.177", "H -0.863 0.598 2.072"], "the reactants' complex": ["F -3.030 -0.881 -1.874", "Ge -1.702 -0.178 -1.013", "F -1.545 1.435 -1.600", "F -2.233 -0.066 0.633", "O -0.238 -1.039 -1.224", "Si 0.515 -2.497 -0.876", "O -0.982 2.733 1.489", "O 1.227 1.455 0.931", "O 0.478 -0.751 2.123", "O 1.894 1.207 -1.581", "H -0.242 -3.212 0.172", "H 0.526 -3.283 -2.130", "H 1.890 -2.181 -0.448", "H -1.650 2.034 1.533", "H 1.648 1.310 -0.599", "H 1.952 1.848 1.437", "H 0.778 0.101 1.659", "H -0.480 -0.779 1.987", "H 1.310 0.499 -1.892", "H -0.117 2.244 1.272"], "held point 1": ["F -2.034 -0.306 0.620", "Ge -1.179 0.533 1.863", "F -0.802 -0.627 3.090", "F -2.341 1.606 2.566", "O 0.164 1.429 1.286", "Si 1.841 1.431 1.333", "O -0.517 1.681 -1.807", "O 0.316 -0.795 -1.763", "O 1.116 -1.691 0.549", "O -1.775 -2.270 -2.250", "H 2.312 0.573 2.439", "H 2.219 2.842 1.573", "H 2.358 0.978 0.028", "H -0.459 1.970 -0.884", "H -0.175 0.723 -1.792", "H 1.001 -0.939 -2.431", "H 0.813 -1.350 -0.362", "H 0.489 -2.395 0.768", "H -2.391 -1.706 -2.737", "H -0.956 -1.685 -2.088"], "intermediate 1": ["F 0.120 -1.535 1.065", "Ge -1.378 -0.743 0.317", "F -2.956 0.001 -0.267", "F -2.348 -1.760 1.417", "O -0.827 0.857 0.932", "Si -1.727 2.216 1.252", "O -1.005 -1.288 -1.326", "O 1.664 1.586 -0.201", "O 1.461 -2.387 -1.843", "O 2.657 -0.985 0.199", "H -2.897 1.893 2.103", "H -0.822 3.133 1.984", "H -2.179 2.879 0.006", "H -0.114 -1.710 -1.426", "H 0.801 1.327 0.188", "H 2.472 -0.042 -0.016", "H 1.465 1.777 -1.130", "H 1.738 -2.094 -2.725", "H 2.028 -1.880 -1.211", "H 1.846 -1.245 0.682"], "saddle 1": ["F 0.220 -1.502 3.000", "Ge 0.238 -1.325 1.225", "F 2.045 -1.698 1.119", "F -1.570 -0.951 1.182", "O 0.554 0.406 0.903", "Si 1.954 1.218 0.592", "O 0.322 -1.017 -1.738", "O -0.155 -2.920 0.500", "O -0.815 1.488 -2.010", "O -2.585 1.313 0.084", "H 2.635 0.725 -0.629", "H 2.899 1.146 1.734", "H 1.569 2.636 0.385", "H -0.104 -0.139 -1.878", "H 0.671 -3.388 0.296", "H -0.375 -1.663 -1.920", "H -1.328 1.620 -2.821", "H -1.482 1.491 -1.279", "H -2.219 0.522 0.538", "H -2.475 2.037 0.719"], "intermediate 2": ["F 1.380 2.763 0.664", "Ge 0.383 1.556 -0.277", "F 0.524 2.590 -1.793", "F -1.174 2.467 0.112", "O 0.131 0.436 1.160", "Si -1.104 0.325 2.224", "O 1.823 -2.133 -0.463", "O 1.808 0.520 -0.830", "O -0.864 -2.146 -0.713", "O -0.871 0.371 -1.427", "H -2.410 0.065 1.562", "H -1.247 1.544 3.065", "H -0.812 -0.820 3.127", "H -1.784 0.702 -1.387", "H 1.870 -1.144 -0.580", "H 2.119 0.817 -1.698", "H 0.116 -2.268 -0.596", "H 2.135 -2.298 0.439", "H -1.115 -2.744 -1.434", "H -0.907 -0.605 -1.155"], "saddle 2": ["F -1.059 -2.562 -1.744", "Ge -0.678 -0.919 -1.000", "F 0.256 -0.453 -2.530", "F -2.219 -0.260 -1.774", "O -0.297 0.928 -0.384", "Si 0.490 2.116 -1.226", "O 0.888 -1.542 -0.197", "O -1.598 -1.275 0.590", "O -0.625 0.697 1.984", "O 1.700 -0.511 2.140", "H 1.894 1.749 -1.532", "H 0.500 3.313 -0.345", "H -0.224 2.452 -2.480", "H 1.612 -1.496 -0.839", "H -2.550 -1.203 0.424", "H -0.432 0.961 0.857", "H -1.164 -0.120 1.751", "H 0.265 0.307 2.250", "H 1.454 -0.949 1.275", "H 1.788 -1.233 2.781"], "intermediate 3": ["F -0.910 -2.708 -1.857", "Ge -0.634 -1.088 -1.047", "F 0.240 -0.446 -2.544", "F -2.202 -0.450 -1.776", "O -0.341 0.870 -0.404", "Si 0.261 2.130 -1.338", "O 0.988 -1.578 -0.294", "O -1.468 -1.477 0.537", "O -0.160 1.158 2.137", "O 1.635 -0.836 2.196", "H 1.672 1.895 -1.713", "H 0.179 3.334 -0.478", "H -0.587 2.304 -2.533", "H 1.709 -1.397 -0.915", "H -2.410 -1.269 0.461", "H -0.327 0.985 0.617", "H 0.483 0.415 2.305", "H -0.978 0.897 2.588", "H 1.410 -1.155 1.278", "H 1.441 -1.583 2.782"], "saddle 3": ["F -3.427 -0.310 -1.318", "Ge -1.690 -0.403 -0.900", "F -1.977 0.049 0.858", "F -1.189 -0.838 -2.612", "O 1.134 -0.533 -0.240", "Si 1.788 -2.044 -0.120", "O -0.345 2.986 0.829", "O -1.377 -2.113 -0.433", "O -1.058 1.274 -1.148", "O 1.504 1.220 1.756", "H 1.546 -2.739 -1.403", "H 1.211 -2.827 1.002", "H 3.257 -1.951 0.108", "H 0.850 1.923 1.502", "H -1.473 -2.202 0.528", "H 0.045 3.774 0.423", "H -0.639 1.353 -2.020", "H -0.624 2.412 0.071", "H 1.185 0.871 2.602", "H 1.277 0.101 0.516"], "the products' complex": ["F 0.986 -2.460 -2.003", "Ge 0.574 -0.665 -2.068", "F 0.860 -0.716 -3.832", "F 0.271 1.142 -2.217", "O -0.741 0.693 1.705", "Si -0.722 -0.858 2.288", "O -1.076 -1.014 -1.501", "O 1.588 1.636 0.869", "O 1.993 -0.281 -1.020", "O -2.464 1.112 -0.405", "H 0.284 -1.680 1.570", "H -0.401 -0.875 3.738", "H -2.079 -1.413 2.083", "H 2.285 1.577 1.540", "H -1.560 -0.194 -1.238", "H 0.139 1.091 1.434", "H -2.293 1.977 -0.808", "H 2.415 -1.099 -0.711", "H -1.877 1.079 0.387", "H 1.816 0.949 0.192"]}, "notes_on_the_results": {"doubts": ["The highest point of the climb is the reactants' complex, and no saddle, so the barrier is only a rough one."]}, "run_times": ["search by a learned potential (OrbMol-v2) plus a model of solvation, 2 runs (11 to 20 atoms): 298 to 1,079 s each on 16 vCPUs (AMD EPYC).", "convergence of saddles, with the descents to their ends, by B3LYP-D4 in C-PCM water, in PySCF, 4 runs (20 atoms): 377 to 430 s each on 8 vCPUs (AMD EPYC).", "relaxation of the lowest candidates by B3LYP-D4 in C-PCM water, in PySCF, 5 runs (20 atoms): 245 to 319 s each on 8 vCPUs (AMD EPYC).", "vibrations by B3LYP-D4 in C-PCM water, in PySCF, 9 runs (20 atoms): 374 to 601 s each on 16 vCPUs (AMD EPYC, Intel Xeon).", "search by a learned potential (OrbMol-v2) plus a model of solvation, 4 runs (3 to 9 atoms): 10 to 127 s each on 4 vCPUs (AMD EPYC).", "relaxation of the lowest candidates by B3LYP-D4 in C-PCM water, in PySCF, 5 runs (3 to 11 atoms): 17 to 457 s each on 4 vCPUs (AMD EPYC).", "vibrations by B3LYP-D4 in C-PCM water, in PySCF, 5 runs (3 to 11 atoms): 7 to 179 s each on 4 vCPUs (AMD EPYC).", "def2-TZVPD single points in PySCF, in four functionals in SMD water, and in ωB97M-V also in C-PCM and a vacuum, 14 runs (3 to 20 atoms): 18 to 760 s each on 4 vCPUs (AMD EPYC, Intel Xeon)."]}